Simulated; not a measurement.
{"formula": "CaSi2", "space_group": "P6/mmm", "property": "optical response and colour of a metal", "method": {"name": "r²SCAN", "program": "dft", "known_error": "In our tests on 21 metals, its reflectance near 633 nm missed the measured one by 4 percentage points in the median, but by 19 to 28 in copper, TiN and AuAl₂, and in an earlier test by 38 in VN."}, "notes": ["The spectrum is that of independent particles, without local fields or spin–orbit coupling. The free electrons' damping isn't calculated, but taken as 0.1 eV. The transitions between bands are smeared by 0.1 eV, and their lifetimes, which would smooth peaks and dips, are left out.", "A reflectance is a flat surface's at normal incidence, and the colour is that of its mirror reflection in daylight. They and ε are means over polarisations. The film is free-standing and has that mean ε, and the sunlight is AM1.5G. The sphere is far smaller than the wavelength, and a value for a range is a mean over photon energy. The dip is the lowest clear local minimum from 390 to 750 nm, and its place is only rough.", "The lowest plasmon is taken as the first energy at which ε₁ rises through zero with an ε₂ under 2, or under 5 if that zero is sharp. The strongest peak of energy loss can lie far higher."], "values": {"unscreened_plasma_energy_of_free_electrons_eV": 6.22, "least_unscreened_plasma_energy_over_polarisations_eV": 3.69, "polarisation_of_plasmon_and_onset": "across c", "lowest_plasmon_eV": 2.62, "interband_onset_eV": null, "width_of_clear_window_above_plasmon_eV": 0.0, "reflectance_percent": {"450 nm": 23, "550 nm": 55, "633 nm": 71, "650 nm": 73}, "permittivity_at_633_nm": {"ε1": -10, "ε2": 4.9}, "dip_in_reflectance": {"wavelength_nm": 460, "reflectance_percent": 21}, "interband_ε2": {"0.5 eV": 33, "0.75 eV": 45, "1 eV": 54, "1.25 eV": 19, "1.5 eV": 10, "2 eV": 4.1, "3 eV": 9.7, "5 eV": 9.0}, "plasmonic_quality_−ε1/ε2_at_633_nm": 2.1, "colour_CIELAB": {"L*": 79, "a*": 5, "b*": 35, "C*": 36}, "sunlight_absorbed_by_an_opaque_piece_percent": 34, "daylight_through_a_10_nm_film_percent": 62, "width_of_hyperbolic_range_eV": 0.0, "absorption_of_a_small_sphere_in_water_um2_per_um3": {"400 to 700 nm": 26, "700 to 1350 nm": 4.8}, "mean_interband_ε2_from_800_to_2500_nm": 33}, "structure": {"cell": {"a": 4.04, "c": 4.325}, "sites": [["Ca", "1a", 0, 0, 0], ["Si", "2d", "1/3", "2/3", 0.5]], "relaxed_in": "r²SCAN", "starting_structure": "a calculated one from the Open Quantum Materials Database"}, "ground_state": {"method": "r²SCAN", "program": "dft", "energy_above_hull_meV_per_atom": 94, "magnetic_order": "none"}, "notes_on_the_results": {"notes": ["The free electrons' plasma energy is 6.22 eV (7.2 across c and 3.7 along c). The plasmon is given for light polarised across c, where the crystal conducts best. With the transitions between bands, the lowest plasmon lies at 2.62 eV, where that polarisation's ε₁ rises through zero and ε₂, with the free electrons' part, is 4.2. With such a loss a zero counts only if its width is under a fifth of its energy, and this one's width is 0.38 eV. By axis, the lowest plasmons are: 2.62 eV across c and none under 8 eV (a zero at 0.70 eV is too damped) along c.", "Up to 8 eV, the mean ε₂ of the transitions between bands has local peaks of 59 at 0.9 eV, 12 at 3.2 eV and 13 at 4.4 eV. For light polarised across c, the ε₂ of the transitions between bands is already over 1 at 0.3 eV, the lowest energy that is looked at, so no onset is given. It is over 1 at the plasmon, so no clear window, in which it would stay under 1, opens there.", "At 633 nm, by axis, ε is −14 + 5.0i across c and −2.2 + 4.6i along c. Depending on the polarisation, it reflects 85% across c and 43% along c, a contrast of 42 points.", "Between 0.5 and 5 eV, a small sphere of it in water absorbs with its most prominent peak at 2.42 eV, where its cross-section for each volume is 49 μm² per μm³ and ε is −3.6 + 4.1i for the polarisation that absorbs most. The sphere's plasmon needs ε₁ near −3.5 and a small ε₂.", "From 3.18 eV to 5.28 eV, ε₁ is negative for one polarisation and positive for another, and that is the widest of several such stretches. But to count as hyperbolic it has to be larger in size than ε₂ in both, and no such range is 0.05 eV wide. Within that stretch it comes nearest at 4.47 eV, where ε is −3.3 + 13i across c and 2.8 + 11i along c.", "The remaining notes are on the crystal's structure and ground state.", "The crystal lies 94 meV per atom above another structure of this formula, one from the Materials Project in space group R-3m."]}, "run_times": {"this_property": ["r²SCAN single point with independent-particle optics (3 atoms, 1,210 k-points, 24 empty bands): 69 s on 4 vCPUs (AMD EPYC)."]}}